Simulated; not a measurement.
{"formula": "KEr2Cu3Se5", "space_group": "Cmcm", "property": "Bader charges", "method": {"name": "r²SCAN, with Bader's analysis of the density", "program": "our DFT code", "known_error": "In our tests on ten compounds of lanthanides with 4f in the core, our DFT code's charge on the lanthanide was 0.03 to 0.08 e higher than VASP's, and no other element's differed by more."}, "notes": ["Sites are numbered by element in the order of the structure's list, and are given only where an element's atoms differ by 0.05 e or more.", "A Bader charge is not an oxidation state: in a salt it's usually smaller, and in an alloy it also counts how the atoms share the space.", "Our own script averages the atoms' charges, and gives any maximum of the density on a bond between two like atoms of a non-metal or metalloid to those atoms.", "The remaining notes are on the crystal's structure and ground state.", "Er is calculated as trivalent, with its 4f electrons held in the core, so their moment and levels are left out. Its PAW file is pslibrary's, regenerated with an added f projector that was set by agreement with VASP.", "r²SCAN puts Cu's and Ag's filled d levels too high, so such a compound's gap is typically 0.6 to 1.1 eV too narrow, and can close."], "values": {"mean_charges_e": {"K": 0.83, "Er": 1.86, "Cu": 0.35, "Se": -1.12}, "charges_of_unlike_sites_e": {"Se1": -1.08, "Se2": -1.16, "Se3": -1.1}, "mean_basin_volumes_Å3": {"K": 20.9, "Er": 15.0, "Cu": 14.7, "Se": 29.9}}, "structure": {"cell": {"a": 4.073, "b": 14.288, "c": 16.816}, "sites": [["K", "4c", 0, 0.0616, 0.25], ["Er", "8f", 0, 0.1927, 0.5935], ["Cu", "4c", 0, 0.34, 0.25], ["Cu", "8f", 0, 0.4166, 0.5284], ["Se", "4c", 0, 0.7493, 0.25], ["Se", "8f", 0, 0.1651, 0.0711], ["Se", "8f", 0, 0.4401, 0.1194]], "relaxed_in": "r²SCAN", "starting_structure": "a calculated one from the Materials Project"}, "ground_state": {"method": "r²SCAN", "program": "our DFT code", "energy_above_hull_meV_per_atom": 9, "magnetic_order_without_4f_moments": "none"}, "run_times": {"this_property": ["Our DFT code, r²SCAN single point with Bader charges (22 atoms, 96 k-points): 29 s on 16 vCPUs (AMD EPYC)."]}}